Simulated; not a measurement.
{"formula": "SrSn3S4", "space_group": "Pm", "property": "orbital make-up of the electronic states", "method": {"name": "r²SCAN+rVV10, with Löwdin's projections of the states", "program": "our DFT code", "known_error": "In our tests on 61 crystals, our DFT code and VASP agreed within 0.05 eV on a centre and 1 point on a share nine times in ten, but another choice of orbitals often changes a share by 10 to 60% of itself, and typically moves a centre by 0.1 eV, or by 0.3 for an early metal's d and 0.7 for a metal's p."}, "notes": ["Our DFT code projects the states on free atoms' orbitals, made orthogonal by Löwdin's method, and our own script averages over energy, so counts and shares are approximate.", "A shell's centre is the mean energy of the middle 80% of its filled states, over all its element's atoms, and its marks are the means around their 10% and 90% points. Its count includes its share of the bonds, so a formally empty shell has one too.", "Energies are from the valence-band top, and states are counted down to −17 eV. A shell may have gaps between its marks, so its centre is a mean and needn't be a level. Weight in a distant band can pull a mark far out, and the centre too.", "The shares of the highest filled and the lowest empty state are means over any states that are degenerate with them. Those within 0.3 eV can differ, since a flatter band nearby can outweigh that state.", "The rest of the states lies in shells that aren't named, such as most elements' outer s, or in no orbital, as between the atoms. Most metals' empty p shells aren't projected on, so their neighbours' counts and shares take in part of that weight.", "The empty d shell of Sr is projected on for the shares, and not for the counts.", "The d shell of Sr is wide enough to take in part of the neighbours' states, so its weight in the filled states can be too high.", "These states are calculated without spin–orbit coupling, which would split Sn 5p."], "caution": "The crystal's structure or ground state is in some doubt; see the notes after the results.", "structure": {"cell": {"a": 4.332, "b": 4.044, "c": 11.374, "beta": 92.04}, "sites": [["Sr", "1a", 0, 0, 0], ["Sn", "1a", 0.2075, 0, 0.5103], ["Sn", "1b", 0.5227, 0.5, 0.7302], ["Sn", "1b", 0.7185, 0.5, 0.2417], ["S", "1a", 0.3308, 0, 0.2518], ["S", "1a", 0.9171, 0, 0.7372], ["S", "1b", 0.4901, 0.5, 0.956], ["S", "1b", 0.8238, 0.5, 0.4628]], "relaxed_in": "r²SCAN+rVV10", "starting_structure": "a calculated one from the Open Quantum Materials Database"}, "values": {"filled_shells": {"Sn 5s": {"electrons_per_atom": 1.8, "centre_eV": -6.05, "lower_mark_eV": -10.1, "upper_mark_eV": -1.2}, "Sn 5p": {"electrons_per_atom": 1.8, "centre_eV": null, "lower_mark_eV": null, "upper_mark_eV": -1.4}, "S 3p": {"electrons_per_atom": 4.8, "centre_eV": -3.25, "lower_mark_eV": -6.1, "upper_mark_eV": -1.5}}, "shares_within_0.3_eV_of_the_valence_band_top_percent": {"S 3p": 46, "Sn 5s": 34, "Sn 5p": 14, "Sr 4d": 2, "the rest": 4}, "shares_within_0.3_eV_of_the_conduction_band_bottom_percent": {"Sn 5p": 59, "S 3p": 12, "Sn 5s": 6, "Sr 4d": 4, "the rest": 18}, "shares_of_the_highest_filled_state_percent": {"S 3p": 48, "Sn 5s": 36, "Sn 5p": 11, "Sr 4d": 2, "the rest": 4}, "shares_of_the_lowest_empty_state_percent": {"Sn 5p": 61, "S 3p": 10, "Sn 5s": 5, "Sr 4d": 4, "the rest": 20}}, "ground_state": {"method": "r²SCAN+rVV10", "program": "our DFT code", "energy_above_hull_meV_per_atom": 32, "magnetic_order": "none"}, "notes_on_the_results": {"notes": ["Part of Sn 5p lies far down, among the s bands, which pull its lower mark down to −13.0 eV, and can pull its centre too, which comes out at −4.66 eV, so neither is given as a value.", "The remaining notes are on the crystal's structure and ground state.", "At its size, the gap in r²SCAN+rVV10 is typically 20 to 40% too narrow, by our tests, and can be under half the real one."]}, "run_times": {"this_property": ["Our DFT code, r²SCAN+rVV10 single point with density of states, 2 runs (8 atoms, 108 k-points, 910-point k-mesh for the density of states): 30 s each on 16 vCPUs (AMD EPYC).", "Of these, the runs added for the analysis of the shells (methods run: r²SCAN+rVV10) used 8.0 vCPU-minutes.", "Of these, the runs added for the analysis of the band edges (methods run: r²SCAN+rVV10) used 8.0 vCPU-minutes.", "A calculation may also rest on runs that weren't added for it."]}}